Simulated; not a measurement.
{"formula": "MnFeB3", "space_group": "Cmcm", "property": "magnetic moments under pressure", "method": {"name": "r²SCAN, from cells of slightly less and more volume with the shape and atoms relaxed, at 0 K", "program": "dft", "known_error": "In our tests of r²SCAN on three strongly magnetic metals, the net moment's fall with pressure was within 12% of the measured one in two of them, but three times too small in YFe₂, and in 29 crystals whose d ln m/d ln V was 1 or more, another meta-GGA found no magnetic order in half, and typically differed by a factor of two in the rest."}, "notes": ["Those differ slightly, which adds to the error of any difference between the runs, and can by itself fail a check.", "The remaining notes are on the crystal's structure and ground state.", "r²SCAN puts the magnetic metals Cr, Fe and Co too low in energy beside many of their compounds, so one that has been made can seem unstable, most of all where that element is among its competing phases.", "r²SCAN can give a metal moments that are too large, or that the real one lacks, and can choose the wrong order."], "caution": "The crystal's structure or ground state is in some doubt; see the notes after the results.", "values": {"log_moment_slope_with_log_volume": 1.44, "hydrostatic_bulk_modulus_GPa": 219}, "structure": {"cell": {"a": 2.939, "b": 18.027, "c": 2.974}, "sites": [["Mn", "4c", 0, 0.0722, 0.25], ["Fe", "4c", 0, 0.7959, 0.25], ["B", "4c", 0, 0.3796, 0.25], ["B", "4c", 0, 0.4756, 0.25], ["B", "4c", 0, 0.6739, 0.25]], "relaxed_in": "r²SCAN", "starting_structure": "a calculated one from the Alexandria database"}, "ground_state": {"method": "r²SCAN", "program": "dft", "energy_above_hull_meV_per_atom": 31, "magnetic_order": "antiferromagnetic"}, "notes_on_the_results": {"notes": ["With 2% less and more volume (steps of 0.02 in ln V), and the shape and atoms relaxed, in the same magnetic order, the pressure changes by +4.60 and −4.15 GPa, which is a bulk modulus of 219 GPa. Each 1% of volume changes a by 0.47%, b by 0.27% and c by 0.26%.", "The integral of the spin density's size, which is 1.07 μB per atom, changes by −2.85% when squeezed and by +2.89% when stretched, so d ln m/d ln V is 1.44.", "The remaining notes are on the crystal's structure and ground state.", "In its magnetic order, a distortion shifts atoms by up to 0.03 Å, which is averaged out in the structure that is given."]}, "run_times": {"this_property": ["r²SCAN relaxation in a fixed cell, 5 runs (20 atoms, 616 k-points, spin-polarised): from 33 s (2 steps) to 76 s (6 steps) on 16 vCPUs (AMD EPYC), summing to 4.9 min.", "r²SCAN relaxation in a fixed cell, 2 runs (20 atoms, 616 k-points, spin-polarised, 3 steps): 3.2 to 3.3 min each on 16 vCPUs (AMD EPYC).", "Together these used 3.1 vCPU-hours."]}}